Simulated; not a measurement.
{"formula": "MnS", "space_group": "F-43m", "property": "the optical frequencies, with the atoms that move in each", "method": {"name": "lattice dynamics at Γ, starting from the crystal as relaxed in SCAN", "program": "VASP 6.6.1", "run_in": "SCAN", "as_run": ["VASP calculated the vibrations at Γ from displacements in SCAN, for the relaxed crystal, in its magnetic order and averaged over that order's domains."], "in_general": "The harmonic frequencies at the zone centre of the primitive cell are calculated in the ground state's own method and magnetic order, for a metal or an insulator. They leave out the longitudinal shift, anharmonicity and the rest of the zone, so they can't show that a crystal is stable. Against 15 or more crystals' measurements, r²SCAN's and HSE06's highest frequency was typically 2 or 3% off, more if soft. Our DFT code gives the force constants, or VASP the forces on displaced atoms, from which our own scripts take them. The scripts impose the crystal's symmetry and the acoustic sum rule, and find the modes."}, "notes": ["VASP calculated the vibrations at Γ from displacements in SCAN, for the relaxed crystal, in its magnetic order and averaged over that order's domains."], "structure": {"cell": {"a": 5.522}, "sites": [["Mn", "4a", 0, 0, 0], ["S", "4c", 0.25, 0.25, 0.25]], "relaxed_in": "SCAN", "starting_structure": "a measured one from the Crystallography Open Database"}, "values": {"lowest_optical_vibration_at_Γ_in_cm⁻¹": 289, "highest_vibration_at_Γ_without_the_longitudinal_shift_in_cm⁻¹": 289}, "notes_on_the_results": {"notes": ["Optical vibrations at Γ in cm⁻¹: 289 (×3). Its kinetic energy is 63% S and 37% Mn. In a polar crystal these are the transverse frequencies.", "Each element's frequency in cm⁻¹, if one of its atoms moved in every primitive cell, all in step, with the other atoms held, as a root mean square over sites and directions: Mn 175 and S 229. That leaves out the forces between an atom and its own copies, the nearest 3.9 Å away, so an atom that moved alone could be far faster. The root mean square of all the frequencies at Γ, with the three acoustic ones as zero, is 204 cm⁻¹."]}, "run_times": {"this_calculation": ["VASP, SCAN forces in one displaced cell for Γ phonons, 8 runs (8 atoms, 5×5×5 k-mesh, spin-polarised): 4.7 to 11 min each on 16 vCPUs, summing to 60 min."]}}